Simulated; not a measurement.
{"formula": "La8Co2Pt3", "space_group": "C2/m", "property": "electric field gradients and quadrupole couplings", "method": {"name": "r²SCAN", "program": "dft", "known_error": "These runs use's own PAW data, which differ from the ground state's."}, "notes": ["The gradients are for atoms at rest. Vzz is the tensor's principal value of largest size. A coupling is the size of eQVzz/h, for the isotope's tabulated quadrupole moment Q (Stone, IAEA, INDC(NDS)-0833, 2021). A site's number counts its element's sites in the structure's order.", "Spin–orbit coupling is left out, which can move the gradients at and beside Pt. In our tests it moved some heavy elements' by next to nothing, and Bi's in Bi₂Se₃ by over half.", "At La1, La2, La3 and Co, a coarser mesh of k-points may change the gradient by up to a quarter, or by 0.04 × 10²¹ V/m² where it is small.", "The remaining notes are on the crystal's structure and ground state.", "r²SCAN puts the magnetic metals Cr, Fe and Co too low in energy beside many of their compounds, so one that has been made can seem unstable, most of all where that element is among its competing phases."], "caution": "Some of these results are doubtful; see the notes after them.", "values": {"sites": {"La1": {"Vzz_1e21_V_per_m2": -4.01, "asymmetry": 0.52, "isotope": "139La", "quadrupole_coupling_size_MHz": 20.0, "highest_NQR_line_MHz": 4.16}, "La2": {"Vzz_1e21_V_per_m2": 8.22, "asymmetry": 0.02, "isotope": "139La", "quadrupole_coupling_size_MHz": 41.0, "highest_NQR_line_MHz": 8.78}, "La3": {"Vzz_1e21_V_per_m2": -5.49, "asymmetry": 0.84, "isotope": "139La", "quadrupole_coupling_size_MHz": 27.3, "highest_NQR_line_MHz": 5.42}, "Co": {"Vzz_1e21_V_per_m2": 3.59, "asymmetry": 0.11, "isotope": "59Co", "quadrupole_coupling_size_MHz": 36.5, "highest_NQR_line_MHz": 7.81}, "Pt1": {"Vzz_1e21_V_per_m2": -5.21, "asymmetry": 0.73, "Vzz_axis": "at 69° to its shortest bond (to La)"}, "Pt2": {"Vzz_1e21_V_per_m2": 0.96, "asymmetry": 0.29, "Vzz_axis": "towards a neighbouring La"}}}, "structure": {"cell": {"a": 14.551, "b": 8.391, "c": 7.047, "beta": 109.43}, "sites": [["La", "4i", 0.1249, 0, 0.7386], ["La", "4i", 0.3648, 0, 0.2806], ["La", "8j", 0.133, 0.2418, 0.2665], ["Co", "4i", 0.2534, 0, 0.5027], ["Pt", "2a", 0, 0, 0], ["Pt", "4h", 0, 0.2526, 0.5]], "relaxed_in": "r²SCAN", "starting_structure": "a calculated one from the Alexandria database"}, "ground_state": {"method": "r²SCAN", "program": "dft", "energy_above_hull_meV_per_atom": 113, "magnetic_order": "none"}, "notes_on_the_results": {"notes": ["At Pt2, a coarser mesh of k-points changes the gradient by 19%.", "By Löwdin's projections in the DFT code, Pt1's d orbitals hold 9.02 electrons, and dxy + dx²−y² − (dxz + dyz)/2 − dz² is +0.01, with z along the axis of Vzz; Pt2's d orbitals hold 8.97 electrons, and dxy + dx²−y² − (dxz + dyz)/2 − dz² is −0.01, with z along the axis of Vzz. These counts move charge from anions to cations, so they compare only between sites with like neighbours, and to about 0.03 electron. A positive imbalance makes Vzz more positive, but uneven p orbitals, which aren't counted, often outweigh it.", "The gradient at Pt1 and Pt2 is what is left of large parts that cancel.", "We haven't compared a gradient at Pt1 and Pt2 with measurement, so the known error doesn't cover it.", "Where the asymmetry is near 1, Vzz's sign and axis say little."]}, "run_times": {"this_property": ["r²SCAN single point with electric field gradients (13 atoms, 512 k-points): 65 s on 16 vCPUs (Intel Xeon).", "r²SCAN single point with electric field gradients on a coarser k-mesh as a check (13 atoms, 216 k-points): 98 s on 4 vCPUs (Intel Xeon).", "r²SCAN single point (13 atoms, 216 k-points): 34 s on 16 vCPUs (AMD EPYC).", "Together these used 33 vCPU-minutes."]}}